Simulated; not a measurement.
{"formula": "Cs2SrMgF6", "space_group": "P4/mmm", "property": "relaxed structure and formation energy", "method": {"name": "r²SCAN", "program": "dft", "known_error": "On oxides and halides in our tests, it missed measured formation enthalpies by 0.07 eV per atom and volumes by 1% on average. Its competing phases and elements may have used any of our builds. Put on one zero, their energies agreed within 0.13 meV per atom in nine of ten, but about one magnetic run in fifty ended in another state."}, "notes": ["A learned potential took the relaxation's first steps, and DFT finished it. No distortion of lower symmetry was looked for, except any that an order of spins or orbitals brings, so the crystal may be unstable against one.", "The hull is built from a list of measured and predicted phases of these elements, in the same method. Most of those were relaxed by a learned potential and then loosely by DFT, which in a few left the potential's cell as it was.", "A label such as F1 counts that element's sites, in the structure's order.", "The formation energy is relative to bcc Cs, fcc Sr (ferromagnetic in r²SCAN, unlike the real metal; the moments lower that metal by about 8 meV per Sr atom), hcp Mg and F₂ molecules.", "Our list of phases has no other structure of this formula, so none was compared.", "The gap of a halide in r²SCAN is typically 25 to 35% too narrow, by our tests."], "values": {"formation_energy_eV_per_atom": -3.536, "energy_above_hull_meV_per_atom": 76, "cohesive_energy_eV_per_atom": 4.55, "band_gap_eV": 7.4, "gap_is_direct": false, "least_direct_gap_eV": 7.49, "density_g_per_cm3": 4.46, "volume_Å3_per_atom": 18.3, "magnetic_order": "none", "dimensions_of_bonding": 3, "is_polar": false, "nearest_neighbours_Å": {"Mg–F": 1.91, "Sr–F": 2.29, "Cs–F": 3.07}, "neighbours": {"Cs": "12 F (4 at 3.07, 4 at 3.24 and 4 at 3.26 Å) [CsF₁₂ cuboctahedron]", "Sr": "6 F (4 at 2.29 and 2 at 2.47 Å) [SrF₆ octahedron]", "Mg": "6 F (2 at 1.91 and 4 at 2.29 Å, the nearest two 180° apart) [MgF₆ octahedron, uneven bonds]", "F1": "2 Mg at 2.29 Å (180° apart) and 4 Cs at 3.07 Å", "F2": "2 Sr at 2.29 Å (180° apart) and 4 Cs at 3.26 Å", "F3": "1 Mg at 1.91 Å, 1 Sr at 2.47 Å and 4 Cs at 3.24 Å"}, "shortest_distances_of_other_pairs_Å": {"Cs–Mg": 3.83, "Cs–Sr": 3.98}, "lowest_mixture_of_other_formulas": [{"formula": "Cs7Mg4F15", "space_group": "P2_1/c", "share_of_atoms": 0.65, "formation_energy_eV_per_atom": -3.38, "structure_is_by_analogy": true}, {"formula": "SrF2", "space_group": "Fm-3m", "share_of_atoms": 0.3, "formation_energy_eV_per_atom": -4.24, "structure_is_from": "the Materials Project"}, {"formula": "CsF", "space_group": "Fm-3m", "share_of_atoms": 0.05, "formation_energy_eV_per_atom": -2.856, "structure_is_from": "the Materials Project"}], "energy_above_that_mixture_meV_per_atom": 76}, "structure": {"cell": {"a": 4.571, "c": 8.759}, "sites": [["Cs", "2g", 0, 0, 0.2659], ["Sr", "1c", 0.5, 0.5, 0], ["Mg", "1d", 0.5, 0.5, 0.5], ["F", "2e", 0, 0.5, 0.5], ["F", "2f", 0, 0.5, 0], ["F", "2h", 0.5, 0.5, 0.2817]], "relaxed_in": "r²SCAN", "before_relaxation": {"source": "a calculated one from the Alexandria database", "space_group": "P4/mmm", "cell": {"a": 4.639, "c": 8.876}, "sites": [["Cs", "2g", 0, 0, 0.2658], ["Sr", "1c", 0.5, 0.5, 0], ["Mg", "1d", 0.5, 0.5, 0.5], ["F", "2e", 0, 0.5, 0.5], ["F", "2f", 0, 0.5, 0], ["F", "2h", 0.5, 0.5, 0.2822]]}}, "notes_on_the_results": {"notes": ["Through its 6 F, Sr shares corners with 4 Sr (Sr–F–Sr 180°) and 2 Mg. Through its 6 F, Mg shares corners with 2 Sr and 4 Mg (Mg–F–Mg 180°). That count leaves out Cs.", "No moments survive from a start with parallel spins.", "The band gap is indirect, from a point near k = (0.38, 0, 0.5) to Γ. The least direct gap lies at Γ. Here k is in the reciprocal axes of the conventional cell."]}, "run_times": {"relaxation_and_ground_state": ["The learned potential PET-MAD, first guess at the structure, which DFT may not use (10 atoms): 10 s on 4 vCPUs (AMD EPYC).", "r²SCAN single point, 2 runs (10 atoms): 7 s (75 k-points, spin-polarised) and 11 s (192 k-points) on 4 vCPUs (Intel Xeon).", "r²SCAN relaxation (10 atoms, 75 k-points, 5 steps): 12 s on 4 vCPUs (Intel Xeon).", "r²SCAN single point with band energies, 2 runs (10 atoms, 75 k-points): 13 s (bands at 23 k-points) and 14 s (bands at 59 k-points) on 4 vCPUs (Intel Xeon).", "Together these used 4.5 vCPU-minutes."]}}